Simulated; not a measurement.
{"material": "amorphous Al₅₁Si₂₇Hf₁₁Ta₁₁ oxide", "family": "amorphous high-κ oxides", "design": {"base": "Al", "second": "Ta", "second_percent": 11, "third": "Hf", "third_percent": 11, "fourth": "Si", "fourth_percent": 27, "nitrogen": 0}, "nominal_atomic_percent": {"Al": 18.21, "Hf": 3.93, "O": 64.29, "Si": 9.64, "Ta": 3.93}, "method": "One cell of this glass, which learned potentials quenched from the melt and DFT then relaxed. One cell's values scatter about the glass's. Springs kept the hot anions from pairing. So fast a quench leaves more disorder than a real glass has, and the composition may really crystallise or unmix. VASP then calculated the cells in r²SCAN+rVV10 at one k-point, without spin. A cell counts as relaxed if no force is over 0.15 eV/Å. A learned potential proposes how the ions follow a strain or a field, and directions in which it slides are pinned. That can leave one cell's modulus a fifth too high. The moduli are Voigt's averages, an upper bound. Neighbours are counted within 1.32 times the cation's usual distance to its three nearest anions, and their means are over the cations. The mean bond length averages each kind of bond's median. The formation energy is from the elements' crystals and molecules, whose runs had their own cutoff and k-meshes, with no correction. The electrons' responses are plain r²SCAN's. The spectrum is of independent electrons on a finer mesh, with the empty bands raised by HSE06's shift. Tauc's line is fitted where α is 30,000 to 200,000 per cm, and no gap is given where it ends well below the cells' lowest transitions. The index is at 633 nm, from ε∞ in a finite field, with that spectrum's dispersion.", "check_against_measurements": {"summary": "Against measurements on dense films and bulk glasses of oxides and oxynitrides, this method's mean error, and its root-mean-square error in a change, were: density 1% low and 5% (45 cases); Young's modulus 18% low and 21% (29 cases); index 1% high and 3% (34 cases); dielectric constant κ 3% low and 37% (76 cases); Tauc gap 13% low and 23% (31 cases, and 1 with no value). Over amorphous materials of all sorts, they were 1% high and 2% for 50 bond lengths, and 1% high and 13% for 53 coordination numbers. No formation energy or thermal conductivity was compared.", "properties": {"density": {"bar": "met", "least_change_taken_as_resolved": "12%"}, "Young's modulus": {"bar": "missed, with an error in a change of 21% (23% among films), against a bar of 11% and 64% for predicting no change", "least_change_taken_as_resolved": "26%"}, "refractive index": {"bar": "missed, with an error in a change of 4.1% among films, against a bar of 3.5% and 19% for predicting no change", "least_change_taken_as_resolved": "7%"}, "dielectric constant κ": {"bar": "missed, with an error in a change of 37% (45% among films), against a bar of 15% and 90% for predicting no change", "least_change_taken_as_resolved": "57%"}, "Tauc gap": {"bar": "missed, with an error in a change of 23%, against a bar of 9% and 39% for predicting no change", "least_change_taken_as_resolved": "26%"}, "mean bond length": {"bar": "missed, with an error in a change of 2.7% among films, against a bar of 2% and 22% for predicting no change", "least_change_taken_as_resolved": "4%"}, "mean coordination number": {"bar": "missed, with an error in a change of 13% (15% among films), against a bar of 10% and 69% for predicting no change", "least_change_taken_as_resolved": "17%"}}}, "atoms_in_the_cell": {"Al": 18, "Hf": 4, "O": 63, "Si": 9, "Ta": 4}, "density_g_per_cm3": 4.499, "youngs_modulus_gpa": 111.547, "mean_coordination": 4.714, "mean_bond_length_angstrom": 1.836, "formation_energy_ev_per_atom": -3.153, "static_dielectric_constant": 9.067, "refractive_index": 1.751, "tauc_gap_ev": 5.182, "bulk_modulus_gpa": 78.884, "shear_modulus_gpa": 44.113, "electronic_dielectric_constant": 3.003, "hse06_gap_between_levels_at_gamma_ev": 5.001, "failures": [], "structure_from_the_learned_potential": {"cubic_cell_side_angstrom": 10.6, "positions_angstrom": {"Al": [[0.113, 10.547, 6.979], [1.315, 9.527, 2.055], [9.578, 8.758, 5.055], [7.066, 8.886, 8.534], [0.678, 6.308, 6.049], [1.498, 3.5, 7.756], [3.136, 0.825, 3.932], [5.838, 0.76, 7.765], [8.189, 6.734, 6.719], [0.026, 6.669, 2.904], [8.424, 8.151, 2.095], [2.478, 6.649, 1.526], [2.522, 6.434, 8.797], [10.183, 7.844, 8.429], [7.592, 4.513, 8.78], [6.367, 6.593, 10.391], [0.157, 0.99, 4.199], [4.634, 7.912, 7.653]], "Hf": [[9.261, 3.165, 6.678], [9.037, 1.142, 8.964], [0.957, 3.783, 4.285], [6.378, 9.036, 5.24]], "O": [[4.823, 4.602, 6.029], [5.668, 5.641, 1.013], [0.014, 2.791, 8.25], [9.343, 1.091, 7.018], [8.1, 2.861, 8.713], [2.364, 9.789, 3.461], [3.501, 1.287, 10.339], [1.759, 9.796, 0.381], [0.703, 4.433, 6.38], [5.869, 9.237, 7.291], [4.443, 9.289, 0.503], [1.029, 6.82, 7.815], [6.903, 7.174, 5.696], [2.88, 4.215, 4.296], [5.907, 4.946, 8.889], [4.166, 3.57, 1.087], [0.132, 10.135, 5.246], [10.145, 9.586, 8.294], [6.276, 0.489, 1.492], [1.21, 7.789, 2.141], [4.934, 2.459, 4.632], [8.474, 5.087, 7.327], [9.804, 7.359, 6.179], [4.38, 8.078, 5.731], [10.239, 0.897, 10.492], [6.215, 0.683, 6.029], [5.862, 7.712, 9.141], [3.632, 7.091, 2.84], [9.067, 9.482, 1.132], [0.005, 3.315, 2.578], [1.344, 5.334, 2.006], [10.258, 4.531, 0.181], [8.195, 9.543, 5.634], [4.119, 0.369, 8.121], [3.223, 8.593, 8.597], [9.222, 6.481, 1.71], [0.105, 5.658, 4.344], [5.27, 4.669, 3.346], [6.641, 3.182, 1.688], [2.758, 6.627, 10.482], [0.122, 0.239, 2.524], [1.662, 0.399, 7.569], [7.167, 8.84, 3.191], [8.607, 1.531, 1.664], [1.765, 2.925, 0.717], [3.976, 6.281, 7.78], [2.896, 2.603, 7.053], [1.699, 1.784, 4.269], [7.214, 0.082, 8.877], [8.335, 7.724, 8.203], [2.641, 4.498, 8.644], [5.405, 2.553, 7.942], [1.8, 7.405, 5.157], [4.855, 9.503, 3.569], [3.482, 0.339, 5.584], [3.485, 1.373, 2.323], [6.893, 7.988, 0.938], [9.641, 8.076, 3.475], [7.128, 1.452, 3.742], [7.987, 5.65, 10.125], [10.035, 2.454, 4.946], [10.229, 7.116, 10.015], [7.413, 3.043, 5.827]], "Si": [[5.433, 4.292, 1.776], [9.474, 5.958, 0.165], [0.701, 3.969, 1.298], [3.231, 2.254, 1.006], [9.631, 0.362, 1.262], [4.439, 4.029, 4.562], [7.115, 1.737, 2.17], [3.052, 0.953, 7.0], [6.456, 1.987, 5.118]], "Ta": [[4.488, 4.201, 7.829], [5.777, 9.351, 1.904], [3.216, 10.01, 9.875], [3.211, 8.192, 4.284]]}}, "structure_relaxed_by_dft": {"cubic_cell_side_angstrom": 10.553, "positions_angstrom": {"Al": [[0.015, 10.549, 6.958], [1.301, 9.56, 1.892], [9.591, 8.714, 5.016], [7.057, 8.88, 8.651], [0.71, 6.375, 6.04], [1.526, 3.362, 7.648], [3.359, 0.94, 3.798], [5.8, 0.698, 7.777], [8.129, 6.765, 6.833], [0.079, 6.684, 2.882], [8.256, 8.029, 2.162], [2.566, 6.787, 1.492], [2.641, 6.896, 8.702], [10.174, 7.937, 8.543], [7.619, 4.496, 8.783], [6.354, 6.455, 10.337], [0.331, 0.976, 4.136], [4.96, 7.683, 7.451]], "Hf": [[9.161, 3.109, 6.647], [9.009, 1.118, 8.969], [1.003, 3.787, 4.36], [6.302, 9.122, 5.273]], "O": [[4.895, 4.482, 6.026], [5.797, 5.561, 1.124], [0.046, 2.617, 8.143], [9.136, 1.058, 6.96], [8.088, 2.856, 8.653], [2.409, 9.979, 3.176], [3.446, 1.302, 10.218], [1.677, 9.708, 0.192], [0.732, 4.501, 6.432], [5.887, 9.323, 7.391], [4.349, 9.277, 0.389], [1.059, 7.007, 7.79], [6.559, 7.212, 6.265], [2.889, 4.364, 4.324], [5.94, 4.947, 8.998], [4.056, 3.733, 0.88], [0.162, 10.113, 5.235], [9.997, 9.677, 8.354], [6.212, 0.128, 1.516], [1.257, 7.835, 2.16], [4.721, 2.311, 4.684], [8.415, 5.069, 7.297], [9.701, 7.305, 6.124], [4.384, 8.12, 5.678], [10.152, 0.853, 10.532], [6.129, 0.645, 6.009], [5.905, 7.594, 9.089], [3.826, 7.628, 2.65], [8.913, 9.373, 1.202], [10.545, 3.507, 2.647], [1.473, 5.415, 1.936], [10.301, 4.534, 0.17], [8.162, 9.427, 5.562], [4.04, 0.398, 7.966], [3.37, 8.535, 8.431], [9.197, 6.416, 1.748], [0.269, 5.721, 4.338], [5.278, 4.417, 3.318], [6.396, 2.903, 1.496], [2.84, 6.698, 10.39], [0.068, 0.214, 2.51], [1.63, 0.123, 7.598], [6.878, 8.408, 3.307], [8.437, 1.462, 1.687], [1.713, 2.841, 0.825], [3.956, 6.202, 7.718], [2.609, 2.343, 6.663], [1.831, 1.851, 4.032], [7.174, 0.125, 8.976], [8.382, 7.76, 8.29], [2.808, 4.071, 8.598], [5.399, 2.503, 7.941], [1.783, 7.605, 5.128], [4.871, 9.806, 3.698], [3.205, 0.014, 5.419], [3.775, 1.562, 2.226], [6.786, 7.889, 0.954], [9.569, 8.042, 3.451], [6.891, 1.353, 3.677], [8.038, 5.643, 10.083], [10.141, 2.378, 5.009], [10.285, 7.143, 10.076], [7.351, 2.988, 5.696]], "Si": [[5.383, 4.163, 1.709], [9.502, 5.95, 0.202], [0.764, 4.024, 1.342], [3.252, 2.317, 0.916], [9.471, 0.306, 1.31], [4.399, 3.963, 4.585], [6.888, 1.495, 2.08], [2.904, 0.76, 6.848], [6.339, 1.93, 5.065]], "Ta": [[4.555, 4.189, 7.882], [5.474, 8.995, 1.964], [3.168, 10.006, 9.684], [3.16, 8.554, 4.348]]}}, "run_times": ["melt and quench on the learned potential PET-MAD-S 1.6 (with VASP's single points, to correct its pressure), 6 runs (98 to 101 atoms): 2,833 to 6,405 s each on 4 vCPUs (AMD EPYC, Intel Xeon).", "r²SCAN+rVV10 relaxation in VASP, 6 runs (98 to 101 atoms): 330 to 981 s each on 16 vCPUs (AMD EPYC).", "r²SCAN response to a field in VASP, 4 runs (98 to 101 atoms): 1,371 to 2,541 s each on 16 vCPUs (AMD EPYC).", "r²SCAN+rVV10 force constants in VASP, 4 runs (98 to 101 atoms): 407 to 955 s each on 16 vCPUs (AMD EPYC).", "r²SCAN+rVV10 elastic constants in VASP, 6 runs (98 to 101 atoms): 738 to 1,047 s each on 16 vCPUs (AMD EPYC, Intel Xeon).", "HSE06 levels in VASP, 4 runs (98 to 101 atoms): 117 to 204 s each on 16 vCPUs (AMD EPYC, Intel Xeon).", "r²SCAN optical spectrum in VASP, 4 runs (98 to 101 atoms): 398 to 1,454 s each on 16 vCPUs (AMD EPYC, Intel Xeon)."]}